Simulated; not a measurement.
{"formula": "Rb2PaCl7", "space_group": "C2/c", "property": "Bader charges", "method": {"name": "r²SCAN+rVV10, with Bader's analysis of the density", "program": "our DFT code", "known_error": "In our tests on over 100 crystals, our DFT code's and VASP's mean charges of an element differed by 0.01 e in the median, and by about 0.3 e at most, in perchlorates, where our DFT code's match a calculation with all the electrons."}, "notes": ["Sites are numbered by element in the order of the structure's list, and are given only where an element's atoms differ by 0.05 e or more.", "A Bader charge is not an oxidation state: in a salt it's usually smaller, and in an alloy it also counts how the atoms share the space.", "Our own script averages the atoms' charges, and gives any maximum of the density on a bond between two like atoms of a non-metal or metalloid to those atoms.", "The values leave out spin–orbit coupling.", "The remaining notes are on the crystal's structure and ground state.", "Few compounds of Pa have been made, so a missing competing phase is likelier than usual.", "Where empty 5f levels set the gap, that in r²SCAN+rVV10 can be far narrower than a hybrid functional's, and we haven't tested it against measurement.", "With spin–orbit coupling a gap in r²SCAN+rVV10 is usually too narrow, so it needn't be nearer the real one than the gap without."], "caution": "The crystal's structure or ground state is in some doubt; see the notes after the results.", "values": {"mean_charges_e": {"Rb": 0.88, "Pa": 2.69, "Cl": -0.64}, "charges_of_unlike_sites_e": {"Cl1": -0.69, "Cl2": -0.63, "Cl3": -0.64, "Cl4": -0.61}, "mean_basin_volumes_Å3": {"Rb": 28.1, "Pa": 17.4, "Cl": 30.3}}, "structure": {"cell": {"a": 17.499, "b": 8.408, "c": 10.821, "beta": 134.19}, "sites": [["Rb", "8f", 0.168, -0.0182, 0.2128], ["Pa", "4e", 0, 0.5672, 0.25], ["Cl", "4e", 0, 0.8973, 0.25], ["Cl", "8f", 0.0834, 0.3414, 0.0544], ["Cl", "8f", 0.119, 0.3169, 0.4417], ["Cl", "8f", 0.1793, 0.3749, 0.8422]], "relaxed_in": "r²SCAN+rVV10", "starting_structure": "a calculated one from the Alexandria database"}, "ground_state": {"method": "r²SCAN+rVV10", "program": "our DFT code", "energy_above_hull_meV_per_atom": 13, "magnetic_order": "none"}, "notes_on_the_results": {"notes": ["The remaining notes are on the crystal's structure and ground state.", "The crystal's relaxation moved far from the starting structure."]}, "run_times": {"this_property": ["Our DFT code, r²SCAN+rVV10 single point with Bader charges (20 atoms, 72 k-points): 24 s on 16 vCPUs (Intel Xeon)."]}}